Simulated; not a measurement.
{"formula": "Y2CoNi3P4", "space_group": "P-4m2", "property": "magnetic moments under pressure", "method": {"name": "r²SCAN, from cells of slightly less and more volume with the shape and atoms relaxed, at 0 K", "program": "dft", "known_error": "In our tests of r²SCAN on three strongly magnetic metals, the net moment's fall with pressure was within 12% of the measured one in two of them, but three times too small in YFe₂, and in 29 crystals whose d ln m/d ln V was 1 or more, another meta-GGA found no magnetic order in half, and typically differed by a factor of two in the rest."}, "notes": ["The remaining notes are on the crystal's structure and ground state.", "r²SCAN puts the magnetic metals Cr, Fe and Co too low in energy beside many of their compounds, so one that has been made can seem unstable, most of all where that element is among its competing phases.", "r²SCAN can give a metal moments that are too large, or that the real one lacks, and can choose the wrong order."], "caution": "The crystal's structure or ground state is in some doubt; see the notes after the results.", "structure": {"cell": {"a": 3.941, "c": 9.112}, "sites": [["Y", "2g", 0, 0.5, 0.252], ["Co", "1a", 0, 0, 0], ["Ni", "1b", 0.5, 0.5, 0], ["Ni", "2g", 0, 0.5, 0.6168], ["P", "1c", 0.5, 0.5, 0.5], ["P", "1d", 0, 0, 0.5], ["P", "2g", 0, 0.5, 0.8668]], "relaxed_in": "r²SCAN", "starting_structure": "a calculated one from the Alexandria database"}, "values": {"log_moment_slope_with_log_volume": 1.12, "hydrostatic_bulk_modulus_GPa": 152}, "ground_state": {"method": "r²SCAN", "program": "dft", "energy_above_hull_meV_per_atom": 40, "magnetic_order": "ferromagnetic", "kind_of_order_is_decided_in_this_method": false}, "notes_on_the_results": {"notes": ["With 2% less and more volume (steps of 0.02 in ln V), and the shape and atoms relaxed, in the same magnetic order, the pressure changes by +3.19 and −2.91 GPa, which is a bulk modulus of 152 GPa. Each 1% of volume changes a by 0.36% and c by 0.28%.", "The integral of the spin density's size, which is 0.20 μB per atom, changes by −2.22% when squeezed and by +2.27% when stretched, so d ln m/d ln V is 1.12. The net moment changes by −0.013 and +0.013 μB per formula unit.", "The remaining notes are on the crystal's structure and ground state.", "The magnetic order is undecided, since the lowest states are too close to rank with confidence."]}, "run_times": {"this_property": ["r²SCAN relaxation in a fixed cell, 5 runs (10 atoms, 648 k-points, spin-polarised): from 14 s (2 steps) to 39 s (4 steps) on 16 vCPUs (AMD EPYC), summing to 2.5 min."]}}